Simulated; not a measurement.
{"formula": "CdMnBr4", "space_group": "P2/m", "property": "refractive index and optical absorption", "method": {"name": "r²SCAN+U+rVV10 by independent particles, moved to HSE06's gap, without excitons, local fields, phonons or spin–orbit coupling", "program": "dft", "known_error": "We have no test on magnets, and in our tests on 54 other crystals with direct gaps over 1.2 eV, it missed the refractive index measured below the gap by 3% on average."}, "notes": ["In a magnet one shift for all transitions is crude, and those within an ion's own shell, which colour many such crystals, are missing. Local fields would lower the index and the absorption most for light polarised perpendicular to its layers. In our tests on four layered semiconductors, that index less the one within the layers was 0.2 to 0.6 too high, so a large birefringence may be half the real one, and a small one many times too small or of the wrong sign.", "The onsets share the error of HSE06's gap. We have no test on such magnets, and in our tests on 44 magnetic insulators of 3d metals HSE06 missed the measured gap by 0.7 eV on average.", "The remaining notes are on the crystal's structure and ground state.", "In our tests on five chlorides and bromides, the gap in r²SCAN with a U was up to 1.5 eV too narrow.", "r²SCAN+U+rVV10 can choose the wrong magnetic order, or give one to a crystal that really has none."], "structure": {"cell": {"a": 6.264, "b": 3.918, "c": 6.805, "beta": 90.05}, "sites": [["Cd", "1a", 0, 0, 0], ["Mn", "1f", 0, 0.5, 0.5], ["Br", "2m", 0.2436, 0, 0.3412], ["Br", "2n", 0.2486, 0.5, 0.8257]], "relaxed_in": "r²SCAN+U+rVV10 (U = 1.7 eV on Mn)", "starting_structure": "a calculated one from the Alexandria database"}, "values": {"refractive_index_at_long_wavelengths": 1.97, "electronic_permittivity": 3.89, "refractive_index_at_589_nm": 2.02, "refractive_index_at_589_nm_by_polarisation": {"along a": 1.99, "along b": 2.04, "along c": 2.04}, "birefringence_at_long_wavelengths": 0.043, "birefringence_at_589_nm": 0.048, "abbe_number": 27, "onset_of_direct_absorption_at_1_per_μm_eV": 4.5, "onset_above_band_gap_eV": 0.6, "onset_of_direct_absorption_at_10_per_μm_eV": 5.06, "direct_absorption_at_589_nm_per_μm": 0, "efficiency_of_an_ideal_solar_cell_0.5_μm_thick_by_direct_absorption_percent": 0.0}, "ground_state": {"method": "r²SCAN+U+rVV10", "program": "dft", "energy_above_hull_meV_per_atom": 3, "magnetic_order": "antiferromagnetic"}, "notes_on_the_results": {"notes": ["Every transition is moved up by 0.65 eV, which makes the least direct gap 3.94 eV, as in HSE06. The band gap in HSE06 is 3.89 eV, and without phonons nothing is absorbed between the two.", "The transition across r²SCAN+U+rVV10's least direct gap is forbidden or nearly so: its Kane energy 2|p|²/m is under 0.01 eV. The first transition at that point whose mean Kane energy is 1 eV or more lies 0.57 eV higher.", "Direct absorption that is under 1 per μm, but can still matter in a thick piece, begins at the least direct gap of 3.94 eV.", "Some polarisation reaches 1 per μm at 4.41 eV, and at 4.62 eV all of them do, a spread of 0.21 eV. The first polarisation lies at 36° from a and the last nearly perpendicular to the ab plane, 61° apart.", "Up to 11 eV, the mean ε₂, smoothed by 0.1 eV, has peaks of 4.9 at 6.3 eV, 6.6 at 7.9 eV and 4.9 at 9.8 eV."]}, "run_times": {"this_property": ["HSE06 single point with band energies (12 atoms, 20 k-points, bands at 7 k-points, spin-polarised): 37 s on 16 vCPUs (Intel Xeon).", "r²SCAN+U+rVV10 single point with independent-particle optics (12 atoms, 108 k-points, 133 bands, k·p interpolation between the k-points, spin-polarised): 1.9 min on 16 vCPUs (Intel Xeon).", "r²SCAN+U+rVV10 single point with independent-particle optics (12 atoms, 108 k-points, 1 k-point for the optics, 36 empty bands, spin-polarised): 32 s on 16 vCPUs (Intel Xeon).", "Together these used 48 vCPU-minutes."]}}